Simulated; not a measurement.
{"material": "amorphous SiO₂/largely crystalline HfO₂ with an oxide layer of 75% Ta and 25% Y", "family": "dipole layers between amorphous silica and largely crystalline hafnia", "design": {"dopant": "Ta", "codopant": "Y", "share": 25}, "added_cations_1e14_per_cm2": {"Ta": 5.44, "Y": 1.81}, "method": "Learned potentials made this structure. NEP89 quenched the two films, and PET-MAD relaxed them, and then, with every mass set to 25 u, melted the middle of the stack at 5000 K, held it at 3200 K for 4.5 ps, cooled it to 1400 K in 9 ps and then to 100 K, and relaxed it. r²SCAN at 500 eV (PAW, Γ point, dipole correction) then relaxed it for up to 12 steps, towards 0.12 eV/Å. Atoms tagged 0 stayed where the potentials put them, and those tagged 2 moved as one body. The undoped stacks' and crystalline oxides' values were calculated beforehand in the DFT code, with the same PAW files. A threshold shift is the vacuum step of a blank, which is the same stack with a layer of HfO₂, less this stack's.", "check_against_measurements": "This method missed its check: for six elements, differences between mean shifts were 0.32 V off, where 0.25 was allowed and predicting no change gives 0.44. That supports a large change's direction, and not its size. The other quantities are unchecked. Measured with Y alone, in other stacks: −0.14 V for 0.1 nm of its oxide, and −0.22 V for 0.7 nm (Zheng et al., IEEE Transactions on Electron Devices, 2022).", "limits": "There is no silicon channel, gate metal or fixed charge, and the layer was put at the interface by hand. The potentials have no explicit long-range electrostatics. PET-MAD's energies favour large dipoles more than r²SCAN's do, so it probably exaggerates differences between layers. The slab's free faces can set its gap. The melt's height is fixed by an assumed volume for each oxide, which the added thickness mostly repeats.", "note": "This is one small glass. Its step scatters from glass to glass by 0.6 to 1.2 V, depending on the layer, so only the mean of many is a prediction. A state's shares are as the DFT code divides it among the atoms, and another division would give other shares.", "zero_of_the_shifts": "The blank only adds HfO₂ to HfO₂, which should shift nothing, yet its vacuum step lies 0.26 ± 0.05 V from that of the stack with no layer, for an unknown cause. So the zero of these shifts is unsure by about that much, and those from the blank were mostly more negative than the measured ones. This layer's mean shift is negative from the blank and positive from the stack with no layer, so the calculation doesn't show which way it moves a threshold.", "threshold_shift_of_all_cells_V": {"mean": -0.207, "standard_error": 0.069, "cells": 126, "mean_from_the_stack_with_no_layer": 0.056}, "r2SCAN": {"vacuum_step_hafnia_less_silica_eV": -0.915, "slab_gap_eV": 4.215, "highest_filled_state_shares": {"O": 0.95, "Si": 0.0, "Hf": 0.05, "Ta": 0.0, "Y": 0.0}, "lowest_empty_state_shares": {"O": 0.35, "Si": 0.0, "Hf": 0.06, "Ta": 0.57, "Y": 0.02}, "threshold_shift_V": -0.693, "largest_force_left_eV_per_angstrom": 0.07, "dopants": {"Ta": {"effective_coordination_number": 4.9, "oxygen_bond_angstrom": 1.943, "share_of_its_oxygens_on_Si": 0.12, "share_of_its_oxygens_on_Hf": 0.5}, "Y": {"effective_coordination_number": 6.07, "oxygen_bond_angstrom": 2.299, "share_of_its_oxygens_on_Si": 0.08, "share_of_its_oxygens_on_Hf": 0.5}}, "Si_O_Si_bridges": 46, "oxygens_on_one_Si": 4, "O_O_bonds": 0}, "structure_from_the_learned_potentials": {"cell_angstrom": [10.5, 10.5, 30.0], "elements": "O O O Si O Si O Si O O O Si Si O Si O Si O O Si O O O Si Si O O O Si Si O Si O Si O Si O Si O Si O O Si O Si O O O O Si O O O O O O O O O O Si O Si O Si O O O O O Si O Hf Hf O Hf O O O O O O Hf O Hf Hf O Hf O Hf O O O O O Hf Hf Hf O O Hf O Hf O O O O Hf Hf O O O Hf O O O Hf O O Hf O O O Hf O O O O O O Hf O Hf O O O Hf O O Hf O O Hf O O Ta O O Y O O O Ta O O O O Ta O O Y O Ta O O Ta O O O Ta", "tags": "11101001101000111110100100000011100101010110010010110101001111001000111022211212212212111122111211121212112121212212112221222121211121221212122111111111111111111111111111", "positions_angstrom": [[2.473, 6.323, 10.234], [4.864, 9.098, 15.474], [4.306, 0.127, 9.917], [3.048, 6.274, 8.697], [6.376, 6.299, 10.296], [3.704, 4.766, 6.232], [3.866, 1.414, 7.742], [4.97, 1.44, 12.338], [1.0, 7.374, 11.983], [5.513, 8.206, 5.617], [6.681, 4.788, 12.375], [8.765, 9.824, 6.55], [5.03, 0.634, 8.559], [2.208, 0.648, 5.793], [2.216, 7.79, 10.956], [7.192, 8.847, 13.961], [5.708, 7.386, 9.267], [8.775, 6.418, 11.845], [10.051, 10.208, 10.255], [8.962, 6.721, 6.741], [0.058, 0.741, 17.028], [8.94, 5.704, 8.02], [10.147, 10.12, 5.705], [9.988, 7.222, 12.615], [7.987, 1.631, 8.536], [7.657, 6.452, 5.77], [0.04, 3.918, 9.178], [5.44, 9.821, 7.667], [5.764, 9.775, 6.06], [8.961, 4.293, 8.817], [3.356, 1.621, 12.434], [4.756, 9.471, 10.99], [1.773, 9.082, 10.082], [3.611, 1.467, 6.142], [2.461, 5.691, 5.629], [5.521, 3.659, 12.444], [8.666, 0.412, 7.739], [9.302, 0.89, 11.101], [1.766, 6.825, 7.876], [0.942, 10.282, 9.371], [6.324, 6.992, 7.814], [8.17, 4.458, 10.205], [2.702, 3.148, 12.492], [6.371, 1.542, 8.609], [6.106, 6.777, 6.209], [2.12, 9.388, 14.934], [8.414, 3.063, 7.887], [5.112, 5.533, 5.806], [3.638, 8.41, 11.552], [1.471, 6.856, 6.266], [5.958, 8.714, 10.184], [8.451, 0.416, 12.394], [4.819, 0.511, 5.465], [1.986, 3.448, 11.03], [8.879, 8.308, 7.146], [1.703, 3.18, 13.736], [3.632, 4.993, 7.852], [3.628, 3.132, 5.819], [5.345, 10.375, 12.215], [10.334, 2.116, 11.408], [8.484, 9.738, 13.528], [3.989, 4.211, 12.61], [1.202, 9.896, 6.212], [1.726, 8.403, 5.732], [7.516, 5.554, 11.191], [1.096, 9.805, 7.816], [4.09, 7.516, 8.895], [7.354, 10.024, 5.733], [8.291, 1.592, 10.092], [1.272, 1.407, 9.387], [0.774, 2.768, 10.206], [10.402, 6.494, 5.999], [4.182, 9.396, 24.101], [9.439, 9.392, 24.113], [5.328, 0.643, 24.535], [0.461, 0.653, 19.22], [1.763, 4.075, 20.634], [0.402, 2.391, 22.716], [7.068, 4.183, 20.949], [5.654, 5.895, 22.716], [5.325, 4.146, 24.53], [4.259, 3.744, 16.394], [4.178, 5.893, 24.1], [8.184, 2.392, 22.53], [5.734, 4.228, 19.411], [1.52, 0.643, 22.998], [6.884, 5.912, 18.976], [0.493, 7.772, 18.43], [9.964, 2.433, 18.929], [8.327, 5.988, 20.412], [0.405, 9.393, 22.718], [8.18, 5.895, 22.529], [1.816, 0.629, 20.892], [4.31, 4.126, 20.815], [4.276, 5.662, 18.749], [1.514, 7.642, 22.994], [5.556, 7.572, 18.83], [3.281, 2.247, 20.477], [7.155, 7.664, 20.934], [2.888, 0.648, 24.474], [0.512, 4.165, 18.927], [0.082, 7.638, 24.528], [3.123, 9.287, 20.304], [5.324, 7.644, 24.532], [4.358, 7.592, 20.465], [7.082, 0.703, 20.765], [8.143, 0.644, 24.492], [6.016, 0.803, 18.814], [4.179, 2.393, 24.103], [2.135, 1.966, 18.824], [2.927, 5.89, 22.511], [5.366, 6.946, 16.769], [1.516, 4.141, 22.996], [2.933, 9.404, 22.513], [10.191, 8.253, 16.599], [5.66, 9.396, 22.721], [8.49, 2.454, 20.412], [7.036, 2.62, 18.996], [2.885, 4.145, 24.469], [9.436, 2.389, 24.113], [0.4, 5.89, 22.713], [7.654, 0.622, 17.455], [8.139, 7.644, 24.486], [6.77, 4.144, 23.012], [0.081, 4.14, 24.53], [0.958, 6.032, 16.22], [2.932, 2.391, 22.512], [9.53, 9.584, 18.712], [2.885, 7.645, 24.464], [4.083, 8.96, 18.311], [8.236, 9.412, 20.388], [9.589, 7.463, 19.922], [9.434, 5.89, 24.112], [1.587, 9.417, 18.917], [8.138, 4.143, 24.486], [8.188, 9.401, 22.53], [3.007, 5.9, 20.398], [0.086, 0.64, 24.533], [2.596, 1.093, 16.016], [6.774, 0.645, 23.015], [4.575, 2.611, 18.816], [5.659, 2.394, 22.722], [6.769, 7.644, 23.013], [9.558, 0.635, 20.678], [9.56, 4.36, 20.402], [9.057, 10.107, 16.807], [9.57, 8.748, 12.863], [4.362, 0.498, 20.262], [0.696, 2.332, 15.387], [9.624, 3.92, 15.455], [2.9, 6.661, 14.632], [7.833, 6.351, 15.409], [1.465, 7.633, 15.084], [1.609, 6.001, 18.821], [9.076, 10.44, 14.881], [5.672, 2.383, 13.529], [1.707, 3.581, 17.041], [3.456, 9.664, 16.454], [6.627, 9.323, 19.109], [4.589, 0.695, 17.28], [3.205, 5.667, 16.689], [10.329, 6.658, 14.124], [3.371, 2.368, 17.208], [5.478, 2.554, 11.193], [9.602, 5.418, 17.87], [9.574, 5.641, 15.966], [1.857, 7.636, 20.872], [7.556, 8.654, 16.76], [2.378, 7.941, 16.877], [6.573, 7.816, 15.55]]}, "structure_after_r2SCAN": {"cell_angstrom": [10.5, 10.5, 30.0], "elements": "O O O Si O Si O Si O O O Si Si O Si O Si O O Si O O O Si Si O O O Si Si O Si O Si O Si O Si O Si O O Si O Si O O O O Si O O O O O O O O O O Si O Si O Si O O O O O Si O Hf Hf O Hf O O O O O O Hf O Hf Hf O Hf O Hf O O O O O Hf Hf Hf O O Hf O Hf O O O O Hf Hf O O O Hf O O O Hf O O Hf O O O Hf O O O O O O Hf O Hf O O O Hf O O Hf O O Hf O O Ta O O Y O O O Ta O O O O Ta O O Y O Ta O O Ta O O O Ta", "tags": "11101001101000111110100100000011100101010110010010110101001111001000111022211212212212111122111211121212112121212212112221222121211121221212122111111111111111111111111111", "positions_angstrom": [[2.479, 6.33, 10.229], [4.974, 9.276, 15.245], [4.302, 0.135, 9.912], [3.048, 6.274, 8.697], [6.393, 6.328, 10.303], [3.704, 4.766, 6.232], [3.866, 1.414, 7.742], [4.99, 1.485, 12.313], [1.066, 7.411, 11.982], [5.513, 8.206, 5.617], [6.747, 4.814, 12.376], [8.765, 9.824, 6.55], [5.03, 0.634, 8.559], [2.208, 0.648, 5.793], [2.262, 7.811, 10.932], [7.222, 8.877, 13.704], [5.713, 7.399, 9.265], [8.832, 6.43, 11.783], [10.069, 10.259, 10.205], [8.962, 6.721, 6.741], [0.207, 0.892, 16.759], [8.94, 5.704, 8.02], [10.147, 10.12, 5.705], [10.022, 7.277, 12.526], [7.987, 1.631, 8.536], [7.657, 6.452, 5.77], [0.04, 3.918, 9.178], [5.44, 9.821, 7.667], [5.764, 9.775, 6.06], [8.961, 4.293, 8.817], [3.378, 1.709, 12.361], [4.779, 9.496, 10.986], [1.796, 9.105, 10.078], [3.611, 1.467, 6.142], [2.461, 5.691, 5.629], [5.588, 3.688, 12.407], [8.666, 0.412, 7.739], [9.355, 0.954, 11.053], [1.766, 6.825, 7.876], [0.973, 10.305, 9.357], [6.324, 6.992, 7.814], [8.165, 4.466, 10.194], [2.768, 3.255, 12.368], [6.371, 1.542, 8.609], [6.106, 6.777, 6.209], [2.231, 9.55, 14.732], [8.414, 3.063, 7.887], [5.112, 5.533, 5.806], [3.675, 8.421, 11.536], [1.471, 6.856, 6.266], [5.972, 8.741, 10.162], [8.435, 0.498, 12.292], [4.819, 0.511, 5.465], [2.064, 3.503, 10.899], [8.879, 8.308, 7.146], [1.756, 3.382, 13.587], [3.632, 4.993, 7.852], [3.628, 3.132, 5.819], [5.343, 10.416, 12.207], [10.418, 2.142, 11.382], [8.518, 9.771, 13.344], [4.069, 4.289, 12.472], [1.202, 9.896, 6.212], [1.726, 8.403, 5.732], [7.548, 5.579, 11.173], [1.096, 9.805, 7.816], [4.09, 7.516, 8.895], [7.354, 10.024, 5.733], [8.347, 1.68, 10.067], [1.319, 1.423, 9.349], [0.826, 2.791, 10.156], [10.402, 6.494, 5.999], [4.494, 9.607, 23.841], [9.751, 9.602, 23.853], [5.641, 0.854, 24.275], [0.69, 0.861, 18.965], [2.056, 4.265, 20.392], [0.714, 2.602, 22.457], [7.355, 4.401, 20.673], [5.966, 6.106, 22.456], [5.637, 4.357, 24.27], [4.443, 3.951, 16.118], [4.49, 6.104, 23.841], [8.497, 2.602, 22.27], [5.995, 4.443, 19.155], [1.832, 0.854, 22.739], [7.118, 6.145, 18.715], [0.742, 7.949, 18.21], [10.208, 2.655, 18.66], [8.615, 6.193, 20.121], [0.717, 9.604, 22.458], [8.492, 6.106, 22.27], [2.077, 0.838, 20.624], [4.603, 4.336, 20.578], [4.516, 5.857, 18.513], [1.827, 7.853, 22.735], [5.783, 7.785, 18.553], [3.531, 2.471, 20.214], [7.458, 7.854, 20.684], [3.201, 0.859, 24.214], [0.766, 4.381, 18.743], [0.394, 7.848, 24.268], [3.372, 9.508, 20.035], [5.636, 7.854, 24.272], [4.637, 7.811, 20.208], [7.344, 0.929, 20.515], [8.455, 0.854, 24.232], [6.237, 1.011, 18.575], [4.491, 2.604, 23.843], [2.366, 2.17, 18.562], [3.24, 6.101, 22.252], [5.441, 7.093, 16.522], [1.828, 4.352, 22.736], [3.246, 9.615, 22.253], [10.305, 8.398, 16.426], [5.972, 9.607, 22.462], [8.742, 2.67, 20.152], [7.273, 2.826, 18.74], [3.197, 4.355, 24.209], [9.749, 2.6, 23.853], [0.712, 6.101, 22.453], [7.834, 0.784, 17.234], [8.451, 7.855, 24.226], [7.082, 4.355, 22.752], [0.394, 4.351, 24.271], [1.082, 6.247, 16.103], [3.244, 2.602, 22.252], [9.746, 9.769, 18.495], [3.198, 7.856, 24.204], [4.28, 9.155, 18.062], [8.473, 9.618, 20.151], [9.892, 7.683, 19.743], [9.746, 6.1, 23.852], [1.816, 9.638, 18.643], [8.451, 4.353, 24.226], [8.501, 9.612, 22.271], [3.298, 6.12, 20.153], [0.398, 0.851, 24.273], [2.768, 1.292, 15.79], [7.086, 0.855, 22.756], [4.802, 2.841, 18.555], [5.971, 2.604, 22.462], [7.081, 7.855, 22.753], [9.814, 0.859, 20.423], [9.85, 4.543, 20.222], [9.215, 10.229, 16.611], [9.591, 8.811, 12.624], [4.607, 0.718, 20.004], [0.829, 2.572, 15.291], [9.747, 4.134, 15.418], [2.991, 6.792, 14.419], [7.926, 6.478, 15.297], [1.584, 7.791, 14.891], [1.876, 6.191, 18.598], [9.138, 10.417, 14.692], [5.667, 2.431, 13.514], [1.927, 3.819, 16.84], [3.594, 9.866, 16.231], [6.822, 9.536, 18.928], [4.779, 0.887, 17.045], [3.351, 5.841, 16.493], [10.35, 6.814, 14.062], [3.603, 2.562, 16.956], [5.566, 2.567, 11.173], [9.784, 5.689, 17.815], [9.68, 5.862, 15.888], [2.138, 7.855, 20.6], [7.61, 8.806, 16.573], [2.525, 8.134, 16.66], [6.666, 7.941, 15.345]]}, "run_times": ["melt and quench of 2 cells with the learned potential PET-MAD, 64 runs (170 atoms): 2,291 to 6,774 s each on 4 vCPUs (AMD EPYC, Intel Xeon).", "r²SCAN relaxation, 128 runs (170 atoms): 118 to 1,296 s each on 16 vCPUs (AMD EPYC, Intel Xeon).", "HSE06 single point, 4 runs (170 atoms): 442 to 1,157 s each on 16 vCPUs (AMD EPYC)."]}